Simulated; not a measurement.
{"formula": "ZnGa3Al4", "space_group": "Pmna", "property": "orbital make-up of the electronic states", "method": {"name": "r²SCAN, with Löwdin's projections of the states", "program": "our DFT code", "known_error": "In our tests on 61 crystals, our DFT code and VASP agreed within 0.05 eV on a centre and 1 point on a share nine times in ten, but another choice of orbitals often changes a share by 10 to 60% of itself, and typically moves a centre by 0.1 eV, or by 0.3 for an early metal's d and 0.7 for a metal's p."}, "notes": ["Our DFT code projects the states on free atoms' orbitals, made orthogonal by Löwdin's method, and our own script averages over energy, so counts and shares are approximate.", "A shell's centre is the mean energy of the middle 80% of its filled states, over all its element's atoms, and its marks are the means around their 10% and 90% points. Its count includes its share of the bonds, so a formally empty shell has one too.", "In our tests against measurement (in arXiv:1505.05245 and arXiv:2007.11150), r²SCAN put the d states of Zn and Cd 1.6 to 3.2 eV too high.", "Energies are from the Fermi level, and states are counted down to −17 eV. A shell may have gaps between its marks, so its centre is a mean and needn't be a level. Weight in a distant band can pull a mark far out, and the centre too.", "Densities of states are of both spins, and are converged to about 5%, except beside narrow peaks and in dips. Those at the Fermi level are averaged over about 0.1 eV, so beside a steep edge they take in its tail.", "The rest of the states lies in shells that aren't named, such as most elements' outer s, or in no orbital, as between the atoms. Most metals' empty p shells aren't projected on, so their neighbours' counts and shares take in part of that weight."], "structure": {"cell": {"a": 5.692, "b": 5.673, "c": 8.024}, "sites": [["Zn", "2a", 0, 0, 0], ["Ga", "2d", 0, 0.5, 0], ["Ga", "4g", 0.25, 0.242, 0.25], ["Al", "2b", 0.5, 0, 0], ["Al", "2c", 0.5, 0.5, 0], ["Al", "4g", 0.25, 0.7484, 0.25]], "relaxed_in": "r²SCAN", "starting_structure": "a calculated one from the Alexandria database"}, "values": {"filled_shells": {"Zn 3d": {"electrons_per_atom": 9.9, "centre_eV": -7.96, "lower_mark_eV": -8.2, "upper_mark_eV": -7.5}, "Ga 4s": {"electrons_per_atom": 1.2, "centre_eV": -5.81, "lower_mark_eV": -10.7, "upper_mark_eV": -1.2}, "Ga 4p": {"electrons_per_atom": 2.2, "centre_eV": -4.53, "lower_mark_eV": -9.4, "upper_mark_eV": -0.9}, "Al 3p": {"electrons_per_atom": 2.0, "centre_eV": -4.82, "lower_mark_eV": -9.6, "upper_mark_eV": -1.0}}, "states_at_the_fermi_level_per_eV_per_atom": 0.36, "mean_states_per_eV_per_atom_in_ranges_from_the_fermi_level": {"−1.5 to 0 eV": 0.32, "−0.3 to 0 eV": 0.31, "0 to 0.3 eV": 0.38, "0 to 1.5 eV": 0.38}, "shares_at_the_fermi_level_percent": {"Al 3p": 31, "Ga 4p": 25, "Ga 4s": 13, "Zn 3d": 1, "the rest": 30}, "states_at_the_fermi_level_per_eV_per_atom_of_its_element": {"Zn 3d": 0.016, "Ga 4s": 0.13, "Ga 4p": 0.24, "Al 3p": 0.22}}, "ground_state": {"method": "r²SCAN", "program": "our DFT code", "energy_above_hull_meV_per_atom": 81, "magnetic_order": "none"}, "notes_on_the_results": {"notes": ["Within 1.5 eV of the Fermi level the density of states, per eV and atom and averaged over about 0.1 eV, is highest (0.40) at +1.45 eV. Within 1.5 eV of the Fermi level it is lowest (0.29) at the lower end of that range.", "The remaining notes are on the crystal's structure and ground state.", "The crystal's relaxation began in space group P2/m with 16 atoms in the primitive cell, and ended within 0.03 Å of the higher symmetry of space group Pmna."]}, "run_times": {"this_property": ["Our DFT code, r²SCAN single point with density of states (16 atoms, 180 k-points, 1,152-point k-mesh for the density of states): 40 s on 16 vCPUs (AMD EPYC)."]}}